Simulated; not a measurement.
{"series": "Guests making the same hops into vacancies of amorphous TaB₂, in which only the guest changes", "guest": "Sn", "host": "amorphous TaB₂", "what": "One Sn atom on a site of Ta, hopping into a vacancy of that site's element beside it. A real glass needn't diffuse by vacancies, which can close up, above all when it's warm.", "method": "Plane-wave PAW DFT in our DFT code, in neutral cells at the host's own lattice, with a Gaussian smearing of 0.1 eV and no vibrational terms. r²SCAN relaxed the atoms to about 0.025 eV/Å, and ran climbing-image elastic bands to 0.06, at the one k-point (¼, ¼, ¼) and without the program's default test that a top has only one unstable direction. Its energies are single points with a search for lower electronic states, on a shifted 2×2×2 mesh, with a smooth cutoff centred on 510 eV, and are extrapolated to no smearing. PBEsol and RPBE have the same structures, scaled to the host's volume in that functional, with no relaxation or search of their own, so a very low barrier can come out negative. They start from r²SCAN's state, or for a foreign guest from V to Ni afresh, with a moment on it.", "search": "The learned potential PET-MAD-S 1.6 tried 24 random vacancies, each with up to three of its nearest like atoms. 24 stayed open at both ends of a hop with a barrier, and each took its easiest such hop. r²SCAN ran 12 of them for the host's own atom, and these are among those that it confirmed. So they aren't a fair sample of all its sites, and probably favour that atom over a guest. A guest starts from that atom's band. The potential also relaxed three bowed paths for it, and r²SCAN ran the lowest that went another way, if that was about as low. Other neighbours' hops, and the vacancy's way back round the guest, weren't tried.", "definitions": "The substitution energy is that of exchanging a host atom for the guest, with both elements as reservoirs. It and the binding count from any lower state to which the host relaxed once its atom was put back (host_settled_by_eV). A vacancy's formation energy is against its own element too. The binding is positive where the guest makes the vacancy cheaper to form. The barrier is the path's top over its start. The activation over the host's own atom is the guest's barrier, less that atom's on the same hop and less the binding. An element's reference is its crystal, relaxed in each functional: white (β) Sn; body-centred cubic Ta. A rate is (kT/h) exp(−barrier/kT), with that prefactor assumed, for a guest that is already at the start. It ignores the hop back, and so is no rate of diffusion. Neighbours lie within 0.45 Å of the sum of the two covalent radii. Charges and volumes are Bader's, and are null where the program warned of unstable basins at or beside the guest, and for Be, whose charges proved erratic. Moments are Hirshfeld's, and in a host that is otherwise no magnet a small one on the cell alone may be an artefact. atoms_near lists those within 3.6 Å of the guest, by their x, y and z from it in Å. band is at the one k-point, and gives each image's distance of the guest from its start in Å, and its energy in eV. Of the other bands, an unfinished one was usually stopped as too high, so its top is no saddle, and one to no well ends under 0.05 eV below its top. band's_warnings are the program's own codes. estimated_change_at_a_relaxed_volume_eV comes from the pressures and the bulk modulus, and isn't included in any value.", "lab_check": "This sort of host hasn't been checked. In metallic glasses, changes between guests in the main method's mean activation over the host's own atom missed those in measured activation energies of diffusion by 105% of their size.", "known_errors": "Sites differ, and one guest's barriers in one host scatter by a median 60% of their mean. A missed path leaves a barrier too high. Twice as many bowed paths from another seed moved 48 barriers by a mean of 0.000 eV (0.0% of their mean size). Going from the one k-point to the mesh moved 1309 barriers of voids and vacancies by a mean of 0.05 eV (5% of their mean size), and a 3×3×3 mesh then moved 16 voids' barriers by a mean of 0.02 eV (1% of their mean size). VASP's r²SCAN, on the same structures, differed from 23 barriers by a mean of 0.005 eV (0.5% of their mean size). The test of a top's order left 13 voids' barriers unchanged, 12 of them in metallic glasses. Three more, in trial cells of nitrides, gave no comparison, as the repeat found a lower start. No larger cell was tried.", "the_host": {"cells": "3 periodic cells with no surface, chosen from four or five for a low energy and no strong Bragg peak, though so small a cell can be partly ordered or demixed. Learned potentials quenched them from the melt (NEP89, under 1 GPa, at about 40 K/ps). The learned PET-MAD-S 1.6 annealed each briefly and kept whichever of 520 or more local disturbances, swaps of unlike atoms among them, lowered it, and r²SCAN relaxed it to about zero stress. Such a glass can still settle further, and a deposited film can be more porous, less pure or crystalline.", "atoms_in_a_cell": {"B": 80, "Ta": 40}, "in_r²SCAN_without_spin": {"density_g_cm3": 11.28, "one_cell's_rough_bulk_modulus_GPa": 250, "states_at_the_Fermi_level_per_eV_and_atom": 0.24, "mean_Bader_charges_e": {"B": -0.72, "Ta": 1.44}}}, "over_the_hops": {"on_Ta_sites": {"substitution_energy_eV": {"count": 4, "mean": {"r²SCAN": 4.67, "PBEsol": 4.5, "RPBE": 4.46}, "r²SCAN's_range": [4.24, 5.04], "r²SCAN's_standard_error": 0.18, "methods'_agreement_beyond_0.05_eV": {"on_each_member's_sign": {"agree": 4, "disagree": 0}, "on_each_pair's_order": {"agree": 5, "disagree": 0, "too_close_to_tell": 1}}}, "binding_to_the_vacancy_eV": {"count": 2, "mean": {"r²SCAN": 0.72, "PBEsol": 0.74, "RPBE": 0.68}, "r²SCAN's_range": [0.63, 0.82], "r²SCAN's_standard_error": 0.1, "methods'_agreement_beyond_0.05_eV": {"on_each_member's_sign": {"agree": 2, "disagree": 0}, "on_each_pair's_order": {"agree": 1, "disagree": 0}}}, "barrier_eV": {"count": 2, "mean": {"r²SCAN": 0.91, "PBEsol": 0.85, "RPBE": 0.84}, "r²SCAN's_range": [0.4, 1.42], "r²SCAN's_standard_error": 0.51, "methods'_agreement_beyond_0.05_eV": {"on_each_member's_sign": {"agree": 2, "disagree": 0}, "on_each_pair's_order": {"agree": 1, "disagree": 0}}}, "activation_over_the_host's_own_atom_eV": {"count": 2, "mean": {"r²SCAN": -2.1, "PBEsol": -2.27, "RPBE": -2.07}, "r²SCAN's_range": [-2.61, -1.6], "r²SCAN's_standard_error": 0.51, "methods'_agreement_beyond_0.05_eV": {"on_each_member's_sign": {"agree": 2, "disagree": 0}, "on_each_pair's_order": {"agree": 1, "disagree": 0}}}}}, "hops": [{"hop": 1, "cell": 1, "between_sites_of": "Ta", "no_barrier": "The guest hardly rests at its start, as its path rises by under 0.05 eV, on the band or in the single points.", "no_binding": "The pair falls from its start with hardly any barrier, so that is no resting place.", "substitution_energy_eV": {"r²SCAN": 4.24, "PBEsol": 4.1, "RPBE": 4.02}, "barrier_of_the_host's_own_atom_eV": {"r²SCAN": 1.9, "PBEsol": 2.16, "RPBE": 1.85}, "vacancy's_formation_energy_with_no_guest_eV": {"r²SCAN": 2.58, "PBEsol": 2.84, "RPBE": 2.42}, "in_r²SCAN": {"with_no_vacancy": {"distance_from_the_site_Å": 0.2, "neighbours": {"B": {"count": 3, "shortest_Å": 2.42, "mean_Å": 2.54}, "Ta": {"count": 7, "shortest_Å": 2.83, "mean_Å": 3.01}}, "charge_e": 0.61, "volume_Å³": 15.9, "moment_μB": 0.0}, "at_the_start": {"neighbours": {"B": {"count": 5, "shortest_Å": 2.37, "mean_Å": 2.5}, "Ta": {"count": 4, "shortest_Å": 2.83, "mean_Å": 2.94}}, "charge_e": 0.64, "volume_Å³": 17.6, "moment_μB": 0.0, "atoms_near": "B -0.76 -2.21 0.40; B 0.22 -1.65 1.72; B -1.21 2.13 0.32; B 0.52 2.49 0.68; B -2.06 -1.48 -0.71; B 1.97 1.85 0.00; B 1.94 -1.44 1.38; Ta 0.15 2.29 -1.66; Ta -2.16 0.55 -1.87; Ta 1.09 0.42 2.68; B 2.57 -1.54 -0.19; Ta -0.32 -2.09 -2.25; B -2.80 1.33 0.38; B 1.89 -2.01 -1.71; B 0.92 0.57 -3.09; B -2.47 -2.25 0.75; B -0.50 -1.32 3.27; B 1.73 -0.91 -3.00"}}}, {"hop": 2, "cell": 1, "between_sites_of": "Ta", "barrier_eV": {"r²SCAN": 1.42, "PBEsol": 1.39, "RPBE": 1.38}, "end_over_start_eV": {"r²SCAN": 0.3, "PBEsol": 0.2, "RPBE": 0.25}, "substitution_energy_eV": {"r²SCAN": 4.87, "PBEsol": 4.74, "RPBE": 4.68}, "binding_to_the_vacancy_eV": {"r²SCAN": 0.63, "PBEsol": 0.64, "RPBE": 0.59}, "activation_over_the_host's_own_atom_eV": {"r²SCAN": -1.6, "PBEsol": -1.74, "RPBE": -1.53}, "barrier_of_the_host's_own_atom_eV": {"r²SCAN": 2.4, "PBEsol": 2.49, "RPBE": 2.32}, "vacancy's_formation_energy_with_no_guest_eV": {"r²SCAN": 2.21, "PBEsol": 2.64, "RPBE": 2.1}, "log10_of_the_hop's_rate_per_s": {"100 °C": {"r²SCAN": -6.3, "PBEsol": -5.9, "RPBE": -5.8, "spread": 0.5}, "400 °C": {"r²SCAN": 2.5, "PBEsol": 2.7, "RPBE": 2.8, "spread": 0.3}}, "in_r²SCAN": {"with_no_vacancy": {"distance_from_the_site_Å": 0.4, "neighbours": {"B": {"count": 9, "shortest_Å": 2.28, "mean_Å": 2.51}, "Ta": {"count": 6, "shortest_Å": 2.95, "mean_Å": 3.07}}, "charge_e": 0.98, "volume_Å³": 14.0, "moment_μB": 0.0}, "at_the_start": {"neighbours": {"B": {"count": 8, "shortest_Å": 2.29, "mean_Å": 2.46}, "Ta": {"count": 5, "shortest_Å": 2.9, "mean_Å": 3.16}}, "charge_e": 1.1, "volume_Å³": 14.3, "moment_μB": 0.0, "atoms_near": "B -2.25 0.41 0.21; B 1.37 1.91 0.51; B 0.13 -2.17 -1.08; B 1.74 -1.39 -1.07; B 1.21 1.04 1.88; B 0.54 2.26 -0.87; B 0.58 -0.38 2.46; B -1.98 -0.79 1.43; B -0.58 -1.68 2.05; B 1.19 1.36 -2.17; Ta -1.46 1.69 -1.85; B 2.41 0.12 -1.78; Ta 1.47 -2.38 1.33; B -1.17 -0.32 2.85; Ta -2.05 -1.55 -1.80; Ta 0.46 -0.69 -3.03; B 2.78 1.08 1.04; B -2.54 2.04 0.36; Ta -1.61 -3.07 0.57"}, "at_the_top": {"neighbours": {"B": {"count": 6, "shortest_Å": 2.1, "mean_Å": 2.3}, "Ta": {"count": 3, "shortest_Å": 2.8, "mean_Å": 3.15}}, "charge_e": 1.12, "volume_Å³": 15.3, "moment_μB": 0.0, "atoms_near": "B -1.95 -0.61 -0.49; B 1.73 0.20 1.31; B 1.96 1.11 -0.10; B 0.97 1.46 -1.42; B 1.04 -1.27 1.86; B -1.61 -1.71 0.86; B -0.78 -1.20 2.27; B -2.57 0.98 -0.40; Ta -1.03 0.86 -2.46; B -0.15 -2.52 1.44; B 1.48 2.74 -0.47; B 1.58 0.51 -2.71; Ta 0.27 0.65 3.13; B 3.26 0.24 0.47; B 0.50 -2.93 -1.51; B -1.28 2.16 2.28; B 2.08 -2.22 -1.58; Ta -2.66 0.17 2.16; B -2.17 2.45 -1.31"}, "moving_most_across_the_top": "the guest", "at_the_end": {"neighbours": {"B": {"count": 6, "shortest_Å": 2.28, "mean_Å": 2.42}, "Ta": {"count": 5, "shortest_Å": 2.88, "mean_Å": 3.06}}, "charge_e": 1.02, "volume_Å³": 14.6, "moment_μB": 0.0}, "jump_Å": 2.3, "neighbours_left_behind": 8, "other_atoms_that_moved_over_1_Å": [], "band": [[0.0, 0.0], [0.1, 0.17], [0.6, 0.84], [1.1, 1.33], [1.4, 1.12], [1.8, 0.71], [2.0, 0.47], [2.3, 0.38]], "moved_with_spin": false, "rise_in_the_cell's_pressure_from_start_to_top_GPa": 0.39, "estimated_change_at_a_relaxed_volume_eV": {"barrier": 0.0}}}, {"hop": 3, "cell": 2, "between_sites_of": "Ta", "doubts": ["Some of these results are doubtful; see the notes after them."], "barrier_eV": {"r²SCAN": 0.4, "PBEsol": 0.31, "RPBE": 0.3}, "end_over_start_eV": {"r²SCAN": 0.36, "PBEsol": 0.28, "RPBE": 0.27}, "substitution_energy_eV": {"r²SCAN": 4.53, "PBEsol": 4.38, "RPBE": 4.37}, "binding_to_the_vacancy_eV": {"r²SCAN": 0.82, "PBEsol": 0.84, "RPBE": 0.77}, "activation_over_the_host's_own_atom_eV": {"r²SCAN": -2.61, "PBEsol": -2.8, "RPBE": -2.61}, "barrier_of_the_host's_own_atom_eV": {"r²SCAN": 2.2, "PBEsol": 2.27, "RPBE": 2.14}, "vacancy's_formation_energy_with_no_guest_eV": {"r²SCAN": 2.17, "PBEsol": 2.62, "RPBE": 2.06}, "log10_of_the_hop's_rate_per_s": {"100 °C": {"r²SCAN": 7.4, "PBEsol": 8.7, "RPBE": 8.8, "spread": 1.4}, "400 °C": {"r²SCAN": 10.1, "PBEsol": 10.8, "RPBE": 10.9, "spread": 0.8}}, "in_r²SCAN": {"with_no_vacancy": {"distance_from_the_site_Å": 0.3, "neighbours": {"B": {"count": 7, "shortest_Å": 2.17, "mean_Å": 2.47}, "Ta": {"count": 6, "shortest_Å": 2.87, "mean_Å": 3.07}}, "charge_e": 0.88, "volume_Å³": 14.4, "moment_μB": 0.0}, "at_the_start": {"neighbours": {"B": {"count": 7, "shortest_Å": 2.17, "mean_Å": 2.43}, "Ta": {"count": 3, "shortest_Å": 2.73, "mean_Å": 2.9}}, "charge_e": 0.92, "volume_Å³": 15.7, "moment_μB": 0.0, "atoms_near": "B -0.43 -1.56 1.46; B -1.85 0.25 -1.42; B 1.91 0.70 -1.19; B -0.64 1.51 1.79; B -1.28 -0.16 2.18; B 1.12 1.82 1.39; B 2.39 0.86 0.75; Ta 0.27 -0.19 -2.71; B 0.90 2.06 -1.81; B -1.71 -1.42 -1.96; Ta 1.30 -0.14 2.68; Ta -2.54 -1.53 0.48; B -0.33 -2.52 -1.85; B 2.98 -0.66 1.15; B 2.40 -0.68 -2.24; B 0.79 -2.52 2.13; B -1.75 2.72 1.18; B 2.34 -2.11 1.72"}, "at_the_top": {"neighbours": {"B": {"count": 3, "shortest_Å": 2.1, "mean_Å": 2.32}, "Ta": {"count": 4, "shortest_Å": 2.66, "mean_Å": 3.05}}, "charge_e": 0.91, "volume_Å³": 15.9, "moment_μB": 0.0, "atoms_near": "B -1.08 -0.44 1.75; B -0.95 -1.45 -1.70; B 1.30 1.82 -0.95; Ta -0.34 0.93 -2.47; B 1.70 1.93 0.91; B 0.19 -1.42 2.42; B 1.74 -1.00 1.97; B 2.40 0.48 1.40; B 1.88 0.46 -2.11; B -2.33 -0.30 -1.70; B 2.69 -1.01 0.45; B -2.42 1.34 -1.21; B -0.05 -2.85 -1.02; Ta 0.62 1.01 2.84; B -1.87 0.96 2.33; B 2.70 -0.96 -1.30; Ta -1.41 -2.69 1.05; Ta -3.14 -0.41 0.72; B 0.50 2.93 1.60; B 0.26 3.11 -1.56; B -1.21 2.60 2.04; Ta 1.16 -1.68 -2.94"}, "moving_most_across_the_top": "the guest", "at_the_end": {"neighbours": {"B": {"count": 7, "shortest_Å": 2.19, "mean_Å": 2.51}, "Ta": {"count": 6, "shortest_Å": 2.77, "mean_Å": 3.22}}, "charge_e": 0.96, "volume_Å³": 15.3, "moment_μB": 0.0}, "jump_Å": 1.86, "neighbours_left_behind": 5, "other_atoms_that_moved_over_1_Å": [], "band": [[0.0, 0.0], [0.3, 0.07], [0.6, 0.19], [1.0, 0.29], [1.3, 0.34], [1.4, 0.33], [1.7, 0.28], [1.9, 0.27]], "moved_with_spin": false, "rise_in_the_cell's_pressure_from_start_to_top_GPa": 0.13, "estimated_change_at_a_relaxed_volume_eV": {"barrier": 0.0}}, "notes_on_the_results": {"doubts": ["The end lies under 0.05 eV below the top, on the band or in the single points, so the guest may fall straight back."]}}, {"hop": 4, "cell": 3, "between_sites_of": "Ta", "no_barrier": "The guest hardly rests at its start, as its path rises by under 0.05 eV, on the band or in the single points.", "no_binding": "The guest's places with and without the vacancy are 1.1 Å apart, so the difference between two sites might count as binding.", "substitution_energy_eV": {"r²SCAN": 5.04, "PBEsol": 4.76, "RPBE": 4.74}, "barrier_of_the_host's_own_atom_eV": {"r²SCAN": 1.09, "PBEsol": 0.97, "RPBE": 1.02}, "vacancy's_formation_energy_with_no_guest_eV": {"r²SCAN": 2.67, "PBEsol": 2.96, "RPBE": 2.54}, "in_r²SCAN": {"with_no_vacancy": {"distance_from_the_site_Å": 0.6, "neighbours": {"B": {"count": 8, "shortest_Å": 2.32, "mean_Å": 2.5}, "Ta": {"count": 4, "shortest_Å": 2.82, "mean_Å": 2.9}}, "charge_e": 0.72, "volume_Å³": 15.2, "moment_μB": 0.0}, "at_the_start": {"neighbours": {"B": {"count": 6, "shortest_Å": 2.24, "mean_Å": 2.41}, "Ta": {"count": 4, "shortest_Å": 2.89, "mean_Å": 3.17}}, "charge_e": 0.96, "volume_Å³": 15.8, "moment_μB": 0.0, "atoms_near": "B -0.45 0.87 2.02; B -1.25 1.22 -1.45; B 1.66 -1.31 -0.83; B -1.75 -0.27 1.68; B -2.28 -0.06 -1.26; B 1.31 1.37 1.82; B 0.46 -1.82 -2.03; B -1.19 -2.08 -1.47; B 2.79 0.22 -0.52; Ta 2.15 -0.92 1.70; Ta -2.41 1.70 0.63; B -0.10 1.68 -2.54; B -2.20 -1.86 1.34; B -1.94 -2.69 -0.11; Ta 1.95 0.07 -2.73; B 0.64 0.48 3.29; Ta -1.14 -0.38 -3.20; B 1.37 2.95 1.13; Ta -0.68 -1.73 3.08"}}}], "run_times": ["r²SCAN relaxations and elastic bands in our DFT code, for a hop into a vacancy, 4 runs (119 atoms): 23 to 34 s each on one H200.", "searches for lower electronic states, and single points in r²SCAN, PBEsol and RPBE, in our DFT code, 7 runs (119 to 120 atoms): 27 to 85 s each on one H200.", "a search for paths on the learned potential PET-MAD-S 1.6, 4 runs (119 atoms): 726 to 958 s each on 4 vCPUs (AMD EPYC).", "r²SCAN relaxations and elastic bands in our DFT code, for a hop into a vacancy, 4 runs (119 atoms): 29 to 46 s each on one H100.", "searches for lower electronic states, and single points in r²SCAN, PBEsol and RPBE, in our DFT code, 8 runs (119 to 120 atoms): 27 to 90 s each on one H100.", "r²SCAN relaxations in our DFT code, of a guest on the host's site, 4 runs (120 atoms): 88 to 156 s each on 8 vCPUs (AMD EPYC).", "r²SCAN relaxation of an element's crystal in our DFT code, 2 runs (1 to 2 atoms): 11 to 33 s each on 8 vCPUs (AMD EPYC).", "PBEsol relaxation of an element's crystal in our DFT code, 2 runs (1 to 2 atoms): 8 to 26 s each on 8 vCPUs (AMD EPYC).", "RPBE relaxation of an element's crystal in our DFT code, 2 runs (1 to 2 atoms): 9 to 28 s each on 8 vCPUs (AMD EPYC)."]}